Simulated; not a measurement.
{"formula": "MgCuAg2", "space_group": "I4/mmm", "property": "relaxed structure and formation energy", "method": {"name": "r²SCAN", "program": "dft", "known_error": "On alloys and other crystals with few anions or none in our tests, it missed measured formation enthalpies by 0.05 eV per atom and volumes by 1.5% on average. Its competing phases and elements may have used any of our builds. Put on one zero, their energies agreed within 0.13 meV per atom in nine of ten, but about one magnetic run in fifty ended in another state."}, "notes": ["A learned potential took the relaxation's first steps, and DFT finished it. No distortion of lower symmetry was looked for, except any that an order of spins or orbitals brings, so the crystal may be unstable against one.", "The hull is built from a list of measured and predicted phases of these elements, in the same method. Most of those were relaxed by a learned potential and then loosely by DFT, which in a few left the potential's cell as it was.", "In our tests the cohesive energies of 22 transition metals missed by 0.4 eV per atom on average, and a compound carries its elements' errors in proportion.", "The states at the Fermi level are averaged over about 0.1 eV.", "The formation energy is relative to hcp Mg, fcc Cu and fcc Ag.", "Our list of phases has no other structure of this formula, so none was compared."], "structure": {"cell": {"a": 4.058, "c": 7.758}, "sites": [["Mg", "2a", 0, 0, 0], ["Cu", "2b", 0, 0, 0.5], ["Ag", "4d", 0, 0.5, 0.25]], "relaxed_in": "r²SCAN", "before_relaxation": {"source": "a calculated one from the Alexandria database", "space_group": "I4/mmm", "cell": {"a": 4.101, "c": 7.897}, "sites": [["Mg", "2a", 0, 0, 0], ["Cu", "2b", 0, 0, 0.5], ["Ag", "4d", 0, 0.5, 0.25]]}}, "values": {"formation_energy_eV_per_atom": -0.051, "energy_above_hull_meV_per_atom": 67, "cohesive_energy_eV_per_atom": 2.89, "band_gap_eV": 0.0, "states_at_fermi_level_per_eV_per_atom": 0.28, "unenhanced_sommerfeld_coefficient_mJ_per_K2_per_mol_of_atoms": 0.66, "density_g_per_cm3": 7.89, "volume_Å3_per_atom": 15.97, "magnetic_order": "none", "dimensions_of_bonding": 3, "is_polar": false, "nearest_neighbours_Å": {"Cu–Ag": 2.81, "Mg–Ag": 2.81}, "neighbours": {"Mg": "8 Ag at 2.81 Å and 4 Cu at 2.87 Å [cuboctahedron]", "Cu": "8 Ag at 2.81 Å and 4 Mg at 2.87 Å [cuboctahedron]", "Ag": "4 Mg at 2.81 Å, 4 Cu at 2.81 Å and 4 Ag at 2.87 Å [cuboctahedron]"}, "lowest_mixture_of_other_formulas": [{"formula": "MgAg3", "space_group": "Cmcm", "share_of_atoms": 0.667, "formation_energy_eV_per_atom": -0.13, "structure_is_by_analogy": true}, {"formula": "MgCu2", "space_group": "Fd-3m", "share_of_atoms": 0.25, "formation_energy_eV_per_atom": -0.126, "structure_is_from": "the Materials Project"}, {"formula": "Cu", "share_of_atoms": 0.083}], "energy_above_that_mixture_meV_per_atom": 67}, "notes_on_the_results": {"notes": ["No lower state came from starting with parallel spins."]}, "run_times": {"relaxation_and_ground_state": ["The learned potential PET-MAD, first guess at the structure, which DFT may not use (4 atoms): 13 s on 4 vCPUs (AMD EPYC).", "r²SCAN single point, 4 runs (4 atoms): from 4 s to 9 s (both of those: 576 k-points, spin-polarised, light settings) on 4 vCPUs (Intel Xeon), summing to 25 s.", "r²SCAN relaxation (4 atoms, 600 k-points, 5 steps): 12 s on 4 vCPUs (Intel Xeon).", "r²SCAN relaxation (4 atoms, 3,456 k-points, 6 steps): 12 s on 16 vCPUs (Intel Xeon).", "r²SCAN single point with band energies (4 atoms, 800 k-points, bands at 301 k-points): 18 s on 4 vCPUs (Intel Xeon).", "Together these used 7.7 vCPU-minutes."]}}